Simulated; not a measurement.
{"title": "the first reaction of H• near the Sn–Si back bond of (*Si)₂(*SiH)SnH, on Si(100)-(2×1), with one H on each dimer atom", "sort": "an etchant's first reaction at a bond", "process": "chemical etching, by neutral molecules or atoms in a vacuum, with no ions, light or solvent", "equation": "the surface + H(g) → H (on its neighbour Si48), with the surface's Si36–Si48 parted", "notation": "A star marks an atom that is bound to the rest of the solid, a dot a dangling bond, and (g) one molecule or atom in the gas.", "surface": "Si(100)-(2×1), with one H on each dimer atom. Sn took the place of the reacting Si atom.", "molecules": ["H, hydrogen atom"], "method": {"slab": "The slab was cut from the bulk crystal, with 7 atomic layers and an H-capped back. The lowest 2 layers and their H are held. For this record DFT relaxed all but the 32 held atoms of the slab's 80 (SnSi₅₅H₂₄), in a periodic cell of 10.87 by 10.87 Å at 90° (1.18 nm²) that is 25 Å high. The cell's sides and the held atoms' places were set beforehand, with our DFT code, another plane-wave PAW code.", "dft": "Plane-wave PAW DFT in VASP 6.6.1, with a cutoff of 500 eV, a 2×2 mesh of k-points shifted from Γ by 0.5 and 0.5 of a step, Gaussian smearing of 0.01 eV and a dipole correction. Each gas is one molecule in a box, at the same cutoff. The PAW datasets are VASP's H_GW, Si and Sn_d, whose projectors are applied in real space on slabs. Structures were converged on r²SCAN+rVV10's own forces, to 0.03 eV/Å unless a doubt says otherwise, by our optimiser, in which a learned potential only chooses the next point. Each energy is then a single point from a fresh start, with its total moment held at a whole number. Where a closed shell on a slab had orbitals that polarise easily, or a narrow gap, a start with opposed moments was tried too, and a triplet if that won, if the gap was narrow or, in r²SCAN+rVV10, if one atom had filled and empty levels close together. A molecule with a small gap was tried at other total moments. Other methods began from r²SCAN+rVV10's moments, and on a slab kept an open shell's total. The lowest state is given, and that search can miss a lower one. The values in HSE06-D3(BJ), rev-vdW-DF2 and RPBE are such single points on r²SCAN+rVV10's structures, and not those methods' own minima or saddles. RPBE has no dispersion term, so can put a state that dispersion binds, as it does a large adsorbed molecule, far too high. Short launches in RPBE start each run, seed its spins, and print the charges of r²SCAN+rVV10's orbitals, which they then hold still. Their energies and forces, of which VASP can warn, aren't used. HSE06's exact exchange is on VASP's coarser grid (PRECFOCK = Fast), which by an estimate puts about 1% of such cases off by 0.02 to 0.05 eV, or over 10% of a small value.", "search": "Paths were searched with the potential PET-MAD (PET-MAD-S 1.6, learned from r²SCAN without spin), with D3(BJ) added. From 3 choices of reacting atoms it relaxed 80 poses with the bonds half made, tried to climb from 8 of them to saddles, and drove the bonds from 10 other starts, and found 5 paths, repeats included. The choices were of these sorts: at the reacting atom; at its neighbour. One of the lowest paths was then tried in DFT. A lower path, or another reaction altogether, may exist. Any barrier between the gas and the path's start wasn't searched for in DFT. Beside those counts, a second search from 28 new starts, with another learned potential, offered DFT no further path. Paths that begin after some other reaction were refused.", "zero_point_terms": "They are harmonic, from the vibrations of 8 atoms at and around the reacting bonds, with all the others held. DFT's are from central differences of 0.03 Å, which soften the turning of an X–H, so that a free H₂'s or HF's reads up to about 200i cm⁻¹. "}, "known_errors": ["For five abstractions of H from silanes and germane by H or Br atoms in the gas, whose measured activation energies are 0.03 to 0.22 eV, r²SCAN+rVV10 and HSE06-D3(BJ) gave no barrier, and CCSD(T) on r²SCAN+rVV10's paths was 67% too low, so all missed our mark. The highest step of one atom's removal didn't predict the measured activation energies of eight whole etches of Si and SiO₂, and missed our mark. Three of those, all by halogens or their atoms, had a stage for which no path to a stable product was found, and the other five were off by 0.8 eV on average (about 80%). These checks, and any counts of repeated searches, are from calculations in our DFT code, another code. The quickest 26 of 28 steps that were searched afresh in both codes had the same sort of outcome, though in one a search found only a part of the path. Their r²SCAN+rVV10 barriers and other energies differed by a mean 0.018 eV (under 2%), and by at most 0.05 eV but for two reaction energies (0.13 and 0.28 eV), whose searches probably found different products. The other 2 weren't compared.", "In a random 44 steps with a whole barrier, a harder search from another seed moved that by a mean 0.04 eV (3%), and lowered no highest saddle by over 0.05 eV, but in two it found only a barrier 0.3 or 0.5 eV (5 or 48%) higher. Of eight with a partial or stray path, it lowered one by 1.05 eV (75% of those barriers' mean). Of 11 with no barrier, it gave a saddle in one. ", "Energies are electronic ones, extrapolated to no smearing, with no zero-point, thermal or entropy terms and no spin–orbit coupling. They hold for this slab and coverage, and the slab's size wasn't varied for this case.", "Only this bond was searched, so the etchant may react more easily at another. "], "doubts": ["Semilocal DFT spreads an unpaired electron too widely, which usually lowers a radical's barriers, and can remove them.", "This is the flat monohydride, whereas a wafer that was last cleaned in HF is rougher and richer in H.", "Some of these results are doubtful; see the notes after them."], "reacting_bonds": {"mechanism_searched": "A search for the cleavage of just this bond found no path from the whole etchant and surface. So this one asked only for the radical's binding to either of its atoms, and the equation tells what followed. A further try then did find a path for that cleavage, which has a record of its own.", "how_the_search_began": "at its neighbour", "bonds_to_form": ["Si48–H81"]}, "outcome": "No barrier was found along this path. DFT followed it downhill to the reacted state. It starts 0.10 eV below the reactants apart, with the gas's nearest atom 2.4 Å from one of the surface's.", "values": [{"quantity": "barrier from the path's start to its end", "definition": "No saddle was found, in r²SCAN+rVV10. The other methods didn't test that.", "eV": {"r²SCAN+rVV10": 0.0}}, {"quantity": "reaction energy", "definition": "The energy of the path's end less that of the reactants apart. It's negative where the step releases energy. The product is the minimum in which this path ends, and may not be the lowest.", "eV": {"r²SCAN+rVV10": -1.02, "HSE06-D3(BJ)": -0.97, "rev-vdW-DF2": -1.1, "RPBE": -0.88}, "agreement": "The slab's 3 methods with dispersion agree on the sign, and span 0.13 eV, or 13% of r²SCAN+rVV10's value. RPBE, without dispersion, has the same sign as r²SCAN+rVV10.", "zero_point_term_to_add_eV": {"r²SCAN+rVV10": 0.18}}], "states": {"about": "All of these are r²SCAN+rVV10's, unless a key names another method. An atom's number is its place in the cell, and a bonded neighbour is any atom within about 1.3 times the sum of the covalent radii, which at a saddle can be a mere contact. Energies count from the surface before the step, with any arriving gas far away. Stiff vibrations are the harmonic ones above 1300 cm⁻¹, of the atoms around the reacting bonds alone. An atom's moment is that within its Voronoi cell. A slab's gap and edges are those of the whole thin slab at its k-points, surface states and underside included, so they aren't the material's own. Those points omit Γ, so they can overstate even the slab's gap, and serve only to compare states. The dipole is the whole cell's, and is positive where its positive end is on top. Bader's charges are left out where their basins were doubtful, and on a slab with covalent bonds between like atoms, where their signs can mislead. Hirshfeld's are on another scale, and are usually several times smaller. ", "in_order": [{"state": "the surface before the step", "is": "a minimum", "stiff_vibrations_per_cm": [1865, 2154], "bonded_neighbours_Å": {"Si48": "Si56 2.34, Si36 2.35, Si33 2.37, Sn49 2.57"}, "hirshfeld_charges_e": {"Si48": -0.03}, "gap_eV": {"r²SCAN+rVV10": 1.66, "HSE06-D3(BJ)": 2.08}, "band_edges_from_the_vacuum_eV": {"r²SCAN+rVV10": {"highest_filled": -5.16, "lowest_empty": -3.5}, "HSE06-D3(BJ)": {"highest_filled": -5.39, "lowest_empty": -3.31}}, "dipole_e_Å": 0.05}, {"state": "the arriving gas", "is": "an atom of H", "bonded_neighbours_Å": {"H81": "none"}, "hirshfeld_charges_e": {"H81": 0.0}, "moments_muB": {"molecule": 1.0, "H81": 1.0}}, {"state": "the path's start", "is": "no minimum, but the point from which DFT's free relaxation began, as the potential's search placed it", "energy_eV": -0.1, "lengths_Å": {"Si48–H81": 3.54}}, {"state": "the path's end", "is": "a minimum", "energy_eV": -1.02, "lengths_Å": {"Si48–H81": 1.51}, "stiff_vibrations_per_cm": [1848, 2046, 2139], "bonded_neighbours_Å": {"Si48": "H81 1.51, Si56 2.35, Si33 2.39, Sn49 2.57", "H81": "Si48 1.51"}, "hirshfeld_charges_e": {"Si48": 0.02, "H81": -0.08}, "moments_muB": {"cell": 1.0, "Si36": 0.56}, "gap_eV": {"r²SCAN+rVV10": 0.86, "HSE06-D3(BJ)": 1.18}, "dipole_e_Å": -0.03, "other_bonds_since_the_reactants": "Si36–Si48 parted"}]}, "structures": {"about": "Positions in Å of the reacting groups and the atoms that hold them, with the vacuum along +z. The minima and saddles are r²SCAN+rVV10's. The slab is periodic in its plane, so two bonded atoms may be printed a cell apart.", "the path's start": "Si33 -0.01 5.43 12.47; Si36 2.72 2.73 12.26; Si48 1.35 3.96 13.72; Sn49 3.21 4.94 15.20; Si56 0.47 2.17 14.94; H81 0.33 4.89 16.98", "the path's end": "Si33 -0.02 5.43 12.50; Si36 2.76 2.68 12.23; Si48 0.90 4.34 14.42; Sn49 3.25 4.97 15.24; Si56 0.44 2.11 15.01; H81 0.06 5.03 15.48"}, "notes_on_the_results": {"doubts": ["By the path's end, Si36–Si48 parted too. The search didn't ask for that, and the energies include it."]}, "run_times": ["search for the step's paths with the learned potential PET-MAD and D3(BJ), 2 runs (81 atoms): 945 to 1,945 s each on 16 vCPUs (AMD EPYC).", "starts for a second search with the learned potential PET-MAD and D3(BJ), 2 runs (81 atoms): 106 to 124 s each on 8 vCPUs (AMD EPYC).", "searches for saddles and their ends with a learned potential, and not DFT, 2 runs (81 atoms): 7 to 40 s each on one shared H100.", "single points on a second search's paths with the learned potential PET-MAD and D3(BJ) (81 atoms): 56 s on 4 vCPUs (AMD EPYC).", "search for the lowest product with the learned potential PET-MAD and D3(BJ) (81 atoms): 180 s on 16 vCPUs (AMD EPYC).", "search for open lines to the bond with the learned potential PET-MAD and D3(BJ) (81 atoms): 256 s on 16 vCPUs (AMD EPYC).", "first guesses at the step's saddles with the learned potential PET-MAD and D3(BJ) (81 atoms): 147 s on 16 vCPUs (AMD EPYC).", "relaxations with a learned potential, and not DFT (81 atoms): 21 s on one shared H100.", "checks of the proposed structures with the learned potential PET-MAD and D3(BJ) (81 atoms): 23 s on 8 vCPUs (Intel Xeon).", "search for an intact product with the learned potential PET-MAD and D3(BJ) (81 atoms): 357 s on 16 vCPUs (AMD EPYC).", "single points of a molecule or a capped cluster in HSE06-D3(BJ), ωB97M-V, r²SCAN+rVV10, in a triple-zeta basis, in PySCF, 2 runs (25 to 26 atoms): 187 to 671 s each on 16 vCPUs (AMD EPYC).", "single points of a molecule or a capped cluster in HSE06-D3(BJ), ωB97M-V, r²SCAN+rVV10, in a triple-zeta basis, in PySCF (1 atoms): 7 s on 8 vCPUs (Intel Xeon)."]}